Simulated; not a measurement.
{"property": "core-level binding energies and their shifts (XPS)", "surface": "bare monoclinic ZrO₂(-111)", "species": "What this step leaves on the surface.", "step": "Further dissociation, on bare monoclinic ZrO₂(-111): first ZnEt₂ dissociates at its bond to Et; and in this step the fragment gives Et to the face", "equation": "ZnEt* → Zn* + Et*", "notation": "A star marks what is bound to the surface. Et is ethyl.", "molecules": ["ZnEt₂, diethylzinc (DEZ)"], "structure_from": "r²SCAN+rVV10 in our DFT code relaxed it, after a search with a learned potential. In that functional the step's energy is +2.13 eV, where a negative one is downhill. That doesn't show that the step occurs, and the product may have lower forms.", "series": ["Core levels after a step on several surfaces: first ZnEt₂ dissociates at its bond to Et; and in this step the fragment gives Et to the face, changing the surface", "Core levels after a step on bare monoclinic ZrO₂(-111): ZnEt₂ loses one Et after another, the first as it arrives from the gas, changing the number of ligands already lost"], "slab": "The slab was cut from the bulk crystal, with 3 trilayers, of which the lowest is held. Its back is bare and relaxed. Here its cell has 72 O, 36 Zr, Zn, 4 C and 10 H in all, on 1.33 nm², which makes 0.75 of the added species per nm².", "definition": "A binding energy is the energy that takes one electron out of that atom's core shell, with the other electrons relaxed and the nuclei held, as in the main line of an X-ray photoelectron spectrum (XPS). It counts from the clean face's vacuum level, with the substrate's own lines held where they are on the clean face, as spectra are aligned in practice. A measured spectrum counts from the sample's Fermi level, and so lies several eV lower, so it's the distances between the lines here, the substrate's included, that compare with one. A shift is this line less the other, so that a positive one is a higher binding energy. Its initial-state part is the change in the depth of the shell's Kohn–Sham level without a hole, and its final-state part is the rest, which is negative where the hole is better screened. Satellites, multiplets and vibrations are left out.", "method": "Plane-wave PAW DFT in VASP 6.6.1, in r²SCAN, HSE06 and PBEsol, all on that one structure, with a cutoff of 450 eV, real-space projectors, Gaussian smearing of 0.05 eV, the Γ point, and the Coulomb kernel cut off across the vacuum. The PAW files are O, Zr_sv, Zn, C and H. Each energy is the difference of two self-consistent total energies, with and without the hole (ΔSCF). The hole is spherical and has no spin, and the rest of the core is frozen. The runs have no spin. The electron leaves the slab. Our own classical correction turns the thin slab, with a hole in every cell, into a thick solid with one hole. It treats the hole as a charge in a layered dielectric (after Komsa and Pasquarello, Phys. Rev. Lett. 110, 095505, 2013), whose permittivity is the slab's own answer to a field in r²SCAN. With a hole the bands' fillings are held, with few or no empty bands, so VASP's warnings of too few bands and of their order are expected. The energy is minimised until a step gains under 3 meV, or for at most 16 steps (twice, if those still gain over 30), in PBEsol from the ground state's orbitals, and then in each other functional from the last one's. That aims at the state which grows out of the ground state, though where the hole pulls an empty level down, electrons can drift into it. Charges are Bader's, from critic2, and count the hole's own. They're only a rough guide to a shift, since a hole makes its atom's basin swell, and the border between two atoms of one element moves easily. So a species' gain of Bader electrons overstates what the hole draws from the slab, most of all where its atom is bonded to the surface. A bond here is a distance within about 0.4 Å of the sum of two covalent radii.", "scale": "The calculation gives only differences, so each functional is made to match one measured line of each element, which no shift depends on: Zn 2p3/2 at 1021.8 eV from the Fermi level in zinc (as given by the X-Ray Data Booklet), with HSE06 made to match r²SCAN on ZnMe2 gas instead; C 1s at 290.84 eV in CH4 gas (as given by Wang and Chong, 2025); Zr 3d5/2 at 178.8 eV from the Fermi level in zirconium (as given by the X-Ray Data Booklet), with HSE06 made to match r²SCAN on ZrCl4 gas instead; O 1s at 539.9 eV in H2O gas (as given by Ozaki et al., 2016). ", "known_errors": "Our lab check was on OH, water and small molecules on oxides, half of them on TiO₂. r²SCAN missed 14 measured shifts between two lines of one element in one sample by 0.30 eV on average, or 11% of their mean size (HSE06 by 0.31 eV and PBEsol by 0.29 eV), and by 1.1 at most, and had the right sign in 14 of the 14 of 0.2 eV or more. It missed 4 distances between lines of unlike elements by 0.34 eV on average, or 0.16% (HSE06 by 0.26 eV and PBEsol by 0.53 eV), and by 0.5 at most. That met our own marks. It had no case like this one, with such a species on this sort of substrate, so these values' errors may be larger. A transition metal's own line in a compound is less sure: r²SCAN missed 6 measured shifts of Ti, Cr, Fe and Co between gases by 0.45 eV on average, or 18% (HSE06 by 0.30 eV). The scale of Zn and Zr is set in a metallic crystal, and carries over to other materials less well. On such scales r²SCAN's binding energies of gases were off from measurements by -0.1 to +0.1 eV for Sn, -1.2 to -0.3 eV for Ti, -1.1 to -0.3 eV for Cr, +0.3 to +0.4 eV for Fe and +0.2 to +0.9 eV for Co (at most 0.3%), and no other element was tested. A distance between such a line and another element's has that error too, and shifts between like compounds should be surer. On the molecules by which we chose the PAW files, r²SCAN's shifts differed on average from those of all-electron PySCF, whose whole core relaxes, by 0.14 eV for Zn (6%; 3 molecules; 0.29 eV in the final-state part alone), 0.05 eV for C (1%; 10 molecules; 0.03 eV in the final-state part alone), 0.05 eV for Zr (2%; 4 molecules; 0.05 eV in the final-state part alone) and 0.03 eV for O (2%; 8 molecules; 0.05 eV in the final-state part alone). In tests on a few insulators and semiconductors, a line moved by 0.03 eV on average and 0.16 at most with the holes twice as far apart, at the same coverage (21 holes, in PBEsol); by 0.03 eV on average and 0.10 at most with a thicker slab (9 holes, in PBEsol); by 0.01 eV on average and 0.08 at most with a finer k-mesh (15 holes, in PBEsol); by 0.03 eV on average and 0.13 at most with a cutoff of 600 eV and exact projectors (9 holes, in r²SCAN). Between our thin slabs of one compound, the distance of the substrate's own lines from each other varies by up to about 0.4 eV (0.7 in SrTiO₃). No shift of a surface species from a free molecule was checked against measurements, and such a one also has the error of the face's vacuum level. The lines are for this coverage, and include the field of the species in the other cells. In three PBEsol tests outside metals, a quarter of the coverage moved a line by 0.14 to 0.37 eV, or 14 to 27% of the species' change to the vacuum level. A line also depends on its structure: bonds 0.02 Å shorter moved one molecule's Hf 4f by 0.22 eV.", "substrate": {"about": "Its own lines are of a hole on one atom near the clean slab's middle, which is only 4 Å under its outermost atoms, moved by their initial-state shifts to the mean of that element's atoms there.", "binding_energy_eV": {"Zr 3d5/2": {"r²SCAN": 186.73, "HSE06": 186.76, "PBEsol": 186.43}, "O 1s": {"r²SCAN": 535.15, "HSE06": 535.18, "PBEsol": 535.34}}, "standard_deviation_of_those_atoms'_levels_in_r²SCAN_eV": {"Zr": 0.09, "O": 0.29}, "electronic_permittivity_in_the_slab's_middle_in_r²SCAN": 4.9, "change_of_the_vacuum_level_from_the_clean_face's_in_r²SCAN_eV": -0.31}, "lines": [{"line": "Zn 2p3/2", "atom": "Zn1", "which_is": "Zn, bonded to 3 O of the surface", "atoms_like_it_with_itself": 1, "bond_lengths_ang": {"surface O": [1.83, 1.88, 2.12]}, "height_over_the_clean_face's_outermost_heavy_atom_ang": 0.6, "doubt": "Its energy was slow to settle, probably as electrons drifted into a level that the hole pulls down. So every functional's value may include some or all of that transfer, and a measured line may be split, or lie higher. ", "binding_energy_eV": {"r²SCAN": 1027.84, "HSE06": 1028.04, "PBEsol": 1027.72}, "shifts": [{"from": "free ZnEt2's Zn bonded to 2 C", "eV": {"r²SCAN": -0.58, "HSE06": -0.37, "PBEsol": -0.64}, "initial-state_part_in_r²SCAN_eV": 0.61, "final-state_part_in_r²SCAN_eV": -1.19}], "in_r²SCAN": {"bader_charge_without_and_with_the_hole_e": [1.21, 1.68], "species'_gain_of_bader_electrons_with_the_hole": 0.35, "correction_for_the_hole's_images_already_included_eV": 2.29}}, {"line": "C 1s", "atom": "C2", "which_is": "C in C2H5, bonded to 2 H and C, and to Zr of the surface", "atoms_like_it_with_itself": 1, "bond_lengths_ang": {"H": [1.09, 1.1], "C": [1.52], "surface Zr": [2.27]}, "height_over_the_clean_face's_outermost_heavy_atom_ang": 1.4, "binding_energy_eV": {"r²SCAN": 287.59, "HSE06": 287.62, "PBEsol": 287.74}, "shifts": [{"from": "free ZnEt2's C bonded to 2 H, C and Zn", "eV": {"r²SCAN": -1.87, "HSE06": -1.85, "PBEsol": -1.87}, "initial-state_part_in_r²SCAN_eV": -0.47, "final-state_part_in_r²SCAN_eV": -1.4}], "in_r²SCAN": {"bader_charge_without_and_with_the_hole_e": [-0.33, -1.17], "species'_gain_of_bader_electrons_with_the_hole": 0.32, "correction_for_the_hole's_images_already_included_eV": 2.48}}, {"line": "C 1s", "atom": "C3", "which_is": "C in C2H5, bonded to 2 H and C, and to Zr of the surface", "atoms_like_it_with_itself": 1, "bond_lengths_ang": {"H": [1.1, 1.11], "C": [1.53], "surface Zr": [2.39]}, "height_over_the_clean_face's_outermost_heavy_atom_ang": 0.8, "binding_energy_eV": {"r²SCAN": 288.1, "HSE06": 288.17, "PBEsol": 288.25}, "shifts": [{"from": "free ZnEt2's C bonded to 2 H, C and Zn", "eV": {"r²SCAN": -1.36, "HSE06": -1.29, "PBEsol": -1.36}, "initial-state_part_in_r²SCAN_eV": 0.27, "final-state_part_in_r²SCAN_eV": -1.63}], "in_r²SCAN": {"bader_charge_without_and_with_the_hole_e": [-0.42, -1.19], "species'_gain_of_bader_electrons_with_the_hole": 0.31, "correction_for_the_hole's_images_already_included_eV": 2.39}}, {"line": "C 1s", "atom": "C4", "which_is": "C in C2H5, bonded to 3 H and C, and to Zr of the surface", "atoms_like_it_with_itself": 1, "bond_lengths_ang": {"H": [1.09, 1.1, 1.1], "C": [1.53], "surface Zr": [2.88]}, "height_over_the_clean_face's_outermost_heavy_atom_ang": 1.6, "binding_energy_eV": {"r²SCAN": 289.52, "HSE06": 289.56, "PBEsol": 289.54}, "shifts": [{"from": "free ZnEt2's C bonded to 3 H and C", "eV": {"r²SCAN": -0.85, "HSE06": -0.81, "PBEsol": -0.87}, "initial-state_part_in_r²SCAN_eV": 0.63, "final-state_part_in_r²SCAN_eV": -1.48}], "in_r²SCAN": {"bader_charge_without_and_with_the_hole_e": [-0.09, -1.16], "species'_gain_of_bader_electrons_with_the_hole": 0.21, "correction_for_the_hole's_images_already_included_eV": 2.52}}, {"line": "C 1s", "atom": "C5", "which_is": "C in C2H5, bonded to 3 H and C", "atoms_like_it_with_itself": 1, "bond_lengths_ang": {"H": [1.09, 1.1, 1.11], "C": [1.52]}, "height_over_the_clean_face's_outermost_heavy_atom_ang": 1.6, "binding_energy_eV": {"r²SCAN": 289.36, "HSE06": 289.38, "PBEsol": 289.36}, "shifts": [{"from": "free ZnEt2's C bonded to 3 H and C", "eV": {"r²SCAN": -1.01, "HSE06": -0.99, "PBEsol": -1.05}, "initial-state_part_in_r²SCAN_eV": 0.45, "final-state_part_in_r²SCAN_eV": -1.46}], "in_r²SCAN": {"bader_charge_without_and_with_the_hole_e": [-0.02, -1.08], "species'_gain_of_bader_electrons_with_the_hole": 0.2, "correction_for_the_hole's_images_already_included_eV": 2.54}}, {"line": "Zr 3d5/2", "atom": "Zr6", "which_is": "surface Zr bonded to 6 O, and to C of the species", "atoms_like_it_with_itself": 2, "bond_lengths_ang": {"O": [2.14, 2.19, 2.22, 2.22, 2.26, 2.36], "species C": [2.27]}, "height_over_the_clean_face's_outermost_heavy_atom_ang": -0.7, "binding_energy_eV": {"r²SCAN": 186.28, "HSE06": 186.24, "PBEsol": 186.04}, "shifts": [{"from": "the substrate's own line", "eV": {"r²SCAN": -0.45, "HSE06": -0.52, "PBEsol": -0.39}, "initial-state_part_in_r²SCAN_eV": -0.43, "final-state_part_in_r²SCAN_eV": -0.02}], "in_r²SCAN": {"bader_charge_without_and_with_the_hole_e": [2.56, 2.54], "range_of_the_like_atoms'_initial-state_shifts_from_this_one_eV": [0.0, 0.25], "correction_for_the_hole's_images_already_included_eV": 2.28}}, {"line": "O 1s", "atom": "O7", "which_is": "surface O bonded to 2 Zr, and to Zn of the species", "atoms_like_it_with_itself": 2, "bond_lengths_ang": {"Zr": [2.1, 2.22], "species Zn": [1.83]}, "height_over_the_clean_face's_outermost_heavy_atom_ang": 0.1, "binding_energy_eV": {"r²SCAN": 534.97, "HSE06": 534.93, "PBEsol": 535.21}, "shifts": [{"from": "the substrate's own line", "eV": {"r²SCAN": -0.18, "HSE06": -0.24, "PBEsol": -0.13}, "initial-state_part_in_r²SCAN_eV": -0.28, "final-state_part_in_r²SCAN_eV": 0.1}], "in_r²SCAN": {"bader_charge_without_and_with_the_hole_e": [-1.24, -0.77], "range_of_the_like_atoms'_initial-state_shifts_from_this_one_eV": [0.0, 0.34], "correction_for_the_hole's_images_already_included_eV": 2.27}}, {"line": "Zr 3d5/2", "atom": "Zr8", "which_is": "surface Zr bonded to 5 O, and to C of the species", "atoms_like_it_with_itself": 1, "bond_lengths_ang": {"O": [1.97, 2.01, 2.04, 2.2, 2.21], "species C": [2.88]}, "height_over_the_clean_face's_outermost_heavy_atom_ang": -0.9, "binding_energy_eV": {"r²SCAN": 186.66, "HSE06": 186.71, "PBEsol": 186.35}, "shifts": [{"from": "the substrate's own line", "eV": {"r²SCAN": -0.07, "HSE06": -0.05, "PBEsol": -0.07}, "initial-state_part_in_r²SCAN_eV": -0.13, "final-state_part_in_r²SCAN_eV": 0.06}], "in_r²SCAN": {"bader_charge_without_and_with_the_hole_e": [2.59, 2.61], "correction_for_the_hole's_images_already_included_eV": 2.2}}, {"line": "O 1s", "atom": "O9", "which_is": "surface O bonded to 3 Zr, and to Zn of the species", "atoms_like_it_with_itself": 1, "bond_lengths_ang": {"Zr": [2.15, 2.23, 2.35], "species Zn": [2.12]}, "height_over_the_clean_face's_outermost_heavy_atom_ang": -0.3, "binding_energy_eV": {"r²SCAN": 535.32, "HSE06": 535.35, "PBEsol": 535.49}, "shifts": [{"from": "the substrate's own line", "eV": {"r²SCAN": 0.17, "HSE06": 0.17, "PBEsol": 0.15}, "initial-state_part_in_r²SCAN_eV": 0.13, "final-state_part_in_r²SCAN_eV": 0.04}], "in_r²SCAN": {"bader_charge_without_and_with_the_hole_e": [-1.36, -0.84], "correction_for_the_hole's_images_already_included_eV": 2.23}}], "agreement_of_the_functionals": {"shifts_whose_sign_they_agree_on": 8, "shifts_whose_sign_they_disagree_on": 0, "other_shifts_within_0.1_eV_of_zero_in_one_or_more": 1, "their_mean_span": "0.09 eV, or 12% of the shifts' mean size"}, "clean_face's_top_atoms'_binding_energies_in_r²SCAN_eV": ["O bonded to 2 Zr, 0.0 Å deep: 534.21", "Zr bonded to 6 O, 1.4 Å deep: 186.75", "O bonded to 3 Zr, 0.4 Å deep: 534.88", "Zr bonded to 7 O, 1.4 Å deep: 186.50", "O bonded to 4 Zr, 2.1 Å deep: 535.05", "O bonded to 3 Zr, 0.9 Å deep: 534.73", "O bonded to 3 Zr, 2.5 Å deep: 534.99"], "structure": {"about": "In Å, with z along the outward normal. The atoms with lines are numbered, and the rest of the species and the slab's nearest atoms follow.", "cell_ang": [[11.97, 0.0, 0.0], [-4.981, 11.115, 0.0], [0.0, 0.0, 22.0]], "atoms": ["Zn1 0.00 0.00 0.00", "C2 -4.23 0.05 0.86", "C3 0.21 3.64 0.22", "C4 1.49 3.70 1.06", "C5 -5.74 0.05 1.08", "Zr6 -3.55 0.30 -1.29", "O7 -1.66 -0.58 -0.52", "Zr8 2.91 4.05 -1.43", "O9 0.96 -1.65 -0.92", "H 1.30 3.74 2.14", "H 2.14 2.83 0.90", "H 2.04 4.63 0.87", "H -0.35 4.57 0.38", "H -0.46 2.88 0.67", "H -6.22 0.98 0.75", "H -6.23 -0.79 0.55", "H -6.04 -0.10 2.12", "H -3.78 -0.86 1.27", "H -3.79 0.90 1.40", "O 1.31 1.24 -0.55", "O 4.31 2.96 -0.56", "O 4.19 5.60 -1.49", "O 3.78 3.18 -3.05", "Zr -0.88 -1.60 -2.19", "O -2.19 1.95 -1.40", "Zr 2.28 -0.18 -1.76", "O -4.66 2.17 -1.08", "O 1.10 3.81 -2.67", "O 1.73 5.89 -1.08", "O -2.60 -0.76 -2.99", "O -5.35 0.28 -2.65", "Zr 2.20 -3.57 -1.46", "O -4.66 -1.79 -1.20", "Zr -0.26 2.46 -1.81", "O 3.69 -4.49 -0.56", "O -8.49 -1.87 -1.41", "O 0.31 -3.40 -2.75", "O 0.17 0.40 -2.57", "Zr -6.55 -1.32 -1.99", "Zr -0.17 5.83 -1.99", "O -1.46 4.24 -2.10", "O -2.02 -3.21 -1.64", "O 4.22 0.50 -1.82"]}, "run_times": ["the ground state of a slab in VASP, in PBEsol and then r²SCAN and then HSE06, with its answer to a field (123 atoms): 2,867 s on 16 vCPUs (AMD EPYC).", "a core hole of a slab in VASP, in PBEsol and then r²SCAN and then HSE06, 9 runs (123 atoms): 1,225 to 2,561 s each on 16 vCPUs (AMD EPYC, Intel Xeon)."]}